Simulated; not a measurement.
{"formula": "BiAlS3", "space_group": "Ama2", "property": "refractive index and optical absorption", "method": {"name": "r²SCAN+rVV10 by independent particles, moved to HSE06's gap, without excitons, local fields, phonons or spin–orbit coupling", "program": "dft", "known_error": "In our tests on 54 crystals with direct gaps over 1.2 eV, it missed the refractive index measured below the gap by 3% on average, while Abbe numbers were about a quarter too high, and absorption near the edge was often only half the measured."}, "notes": ["Local fields would lower the index and the absorption most for light polarised perpendicular to its layers. In our tests on four layered semiconductors, that index less the one within the layers was 0.2 to 0.6 too high, so a large birefringence may be half the real one, and a small one many times too small or of the wrong sign. If p, d or f levels of Bi form a band edge, spin–orbit coupling mixes them, which can brighten a weak or forbidden transition, though not one that parity forbids, and can shrink the spread between polarisations.", "The onsets share the error of HSE06's gap. In our tests on 56 compounds of Tl, Pb or Bi, HSE06 without spin–orbit coupling missed the measured gap by 0.5 eV on average, and was usually too wide.", "Coordinates of k are in the reciprocal axes of the conventional cell.", "The remaining notes are on the crystal's structure and ground state.", "Without spin–orbit coupling, the gap in r²SCAN+rVV10 of a compound of Pb, Bi or Po can be far wider than the real one, as it is in PbTe and Bi₂Te₃.", "With spin–orbit coupling a gap in r²SCAN+rVV10 is usually too narrow, so it needn't be nearer the real one than the gap without."], "caution": "Some of these results are doubtful; see the notes after them.", "values": {"refractive_index_at_long_wavelengths": 2.62, "electronic_permittivity": 6.89, "refractive_index_at_589_nm": 2.85, "refractive_index_at_589_nm_by_polarisation": {"along a": 2.88, "along b": 2.81, "along c": 2.86}, "birefringence_at_long_wavelengths": 0.06, "birefringence_at_589_nm": 0.07, "abbe_number": 9.0, "onset_of_direct_absorption_at_1_per_μm_eV": 3.06, "onset_above_band_gap_eV": 0.41, "onset_of_direct_absorption_at_10_per_μm_eV": 3.31, "direct_absorption_at_589_nm_per_μm": 0, "efficiency_of_an_ideal_solar_cell_0.5_μm_thick_by_direct_absorption_percent": 3.7}, "structure": {"cell": {"a": 3.872, "b": 21.323, "c": 6.219}, "sites": [["Bi", "4b", 0.25, 0.1634, 0], ["Al", "4b", 0.25, 0.3862, 0.0546], ["S", "4b", 0.25, 0.0711, 0.7024], ["S", "4b", 0.25, 0.29, 0.2064], ["S", "4b", 0.25, 0.4066, 0.7055]], "relaxed_in": "r²SCAN+rVV10", "starting_structure": "a calculated one from the Alexandria database"}, "ground_state": {"method": "r²SCAN+rVV10", "program": "dft", "energy_above_hull_meV_per_atom": 50, "magnetic_order": "none"}, "notes_on_the_results": {"notes": ["Every transition is moved up by 0.44 eV, which makes the least direct gap 2.94 eV, as in HSE06. The band gap in HSE06 is 2.66 eV, and without phonons nothing is absorbed between the two.", "The transition across r²SCAN+rVV10's least direct gap, at the zone-boundary point k = (0, 1, 0), is weak: its Kane energy 2|p|²/m is 0.94 eV, as a mean over polarisations (0.00 along a, 2.8 along b and 0.00 along c). The first transition at that point whose mean Kane energy is 1 eV or more lies 0.62 eV higher.", "Some polarisation reaches 1 per μm at 2.96 eV, and at 3.14 eV all of them do, a spread of 0.18 eV. By axis, it is first reached at 3.14 eV along a, 2.96 eV along b and 3.14 eV along c.", "Up to 10 eV, the mean ε₂, smoothed by 0.1 eV, has peaks of 14 at 4.2 eV, 15 at 4.7 eV, 12 at 5.4 eV and 6.0 at 7.8 eV.", "Sunlight (AM1.5G) offers 4.4 mA/cm² above the band gap of 2.66 eV, of which a film 500 nm thick on a mirror, with no reflection at its front, absorbs 1.7 by direct transitions. With only the radiative loss of a perfect absorber with that gap, a film's efficiency would be 3.7%.", "Spin–orbit coupling, which is left out, narrows the least direct gap by 0.60 eV, and may move the onsets by as much. The Abbe number would be lower, with the edge so near to blue light. A solar cell's efficiency could be far from this one.", "The remaining notes are on the crystal's structure and ground state.", "Learned potentials relaxed some other structures of this formula and put them higher, and DFT didn't calculate them, so one may still be lower."]}, "run_times": {"this_property": ["HSE06 single point with band energies (10 atoms, 48 k-points, bands at 5 k-points): 38 s on 16 vCPUs (Intel Xeon).", "r²SCAN+rVV10 single point with independent-particle optics, 2 runs (10 atoms, 80 k-points): 18 s (1 k-point for the optics, 21 empty bands) and 4.1 min (47 empty bands, k·p interpolation between the k-points) on 4 vCPUs (AMD EPYC).", "Together these used 28 vCPU-minutes."]}}